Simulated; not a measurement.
{"formula": "LaAlO3", "space_group": "R-3c", "property": "core-level shift in X-ray photoemission", "of": {"line": "La 3d", "reference": "fcc lanthanum, in space group 225"}, "method": {"name": "r²SCAN without spin–orbit coupling, with a core electron taken out of one atom in a supercell of 80 atoms, and the valence electrons relaxed (ΔSCF). Our own script subtracts the reference crystal's result", "program": "VASP 6.6.1, with our DFT code and pydefect 0.10.1 for a charged supercell's images", "known_error": "We have set no line of La against a measurement, and it may miss by more than other elements' did. In our tests on 16 lines of oxides with a gap, 11 shifts were 0.4 to 1.5 eV above the measured ones, by 1.1 on average, and the others, which were Ti's and those of the narrow-gap Bi₂O₂Se, were up to 0.8 below them."}, "notes": ["The hole leaves the supercell charged. The screening part includes a correction of +0.49 eV for its periodic images, with the electrons' permittivity of 4.4 that our DFT code gives in r²SCAN.", "Counted from the valence band's top, as the known error's measurements of such crystals are too, a shift tells as much of that top as of the atom's charge. Counted from the Fermi level, as most spectra are, the line would lie higher by up to that top's real distance from the conduction band. The top is r²SCAN's, whose error differs between kinds of state, so a small shift between two crystals with unlike tops may be the functional's.", "A real line of La is often split, since a hole can change the filling of the f shell or couple to it, and this gives only one energy for it. The shell needn't screen the hole here as it does in the reference, which can itself shift the line by 1 eV or more. In our tests, a second code's shift was 0.7 eV lower than VASP's for La in LaN, and 1.2 for Ce in CeO₂.", "A positive shift is a higher binding energy than the reference's. The initial-state part is from the level's depth in the ground state, and the screening part is positive where the hole is screened less well than in the reference. Satellites, vibrations and surfaces are left out.", "The level's depth is from the crystal's own cell, and the screening part from two runs of the supercell with the same settings, with the hole and without. There the hole's atom is a species of its own, and the others may have softer PAW files.", "The reference was calculated at its structure as relaxed in r²SCAN.", "The remaining notes are on the crystal's structure and ground state.", "The gap in r²SCAN is typically 20 to 30% too narrow, by our tests."], "values": {"binding_energy_shift_eV": 0.7, "initial_state_part_eV": -3.06, "screening_part_eV": 3.77, "counted_from": "the valence band's top", "reference_counted_from": "the Fermi level"}, "structure": {"cell": {"a": 5.368, "c": 13.11}, "sites": [["La", "6a", 0, 0, 0.25], ["Al", "6b", 0, 0, 0], ["O", "18e", 0.4704, 0, 0.25]], "relaxed_in": "r²SCAN", "starting_structure": "a measured one from the Crystallography Open Database"}, "ground_state": {"method": "r²SCAN", "program": "our DFT code", "energy_above_hull_meV_per_atom": 0, "magnetic_order": "none"}, "notes_on_the_results": {"notes": ["Only the shift is given, since we have no measured line of the reference to set a scale."]}, "run_times": {"this_property": ["Our DFT code, r²SCAN DFPT permittivity and Born charges with their ground state (10 atoms, 108 k-points, 108-point k-mesh for the density and further k-points of its own for the field's response): 36 s on 4 vCPUs (Intel Xeon).", "pydefect, image-charge correction: 2 s on 4 vCPUs (AMD EPYC).", "Its runs, timed or not, include those on its reference."]}}